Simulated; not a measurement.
{"formula": "Ti4V3Mn5", "space_group": "Amm2", "property": "Bader charges", "method": {"name": "r²SCAN, with Bader's analysis of the density", "program": "our DFT code", "known_error": "In our tests on over 100 crystals, our DFT code's and VASP's mean charges of an element differed by 0.01 e in the median, and by about 0.3 e at most, in perchlorates, where our DFT code's match a calculation with all the electrons."}, "notes": ["Sites are numbered by element in the order of the structure's list, and are given only where an element's atoms differ by 0.05 e or more.", "A Bader charge is not an oxidation state: in a salt it's usually smaller, and in an alloy it also counts how the atoms share the space.", "Our own script averages the atoms' charges, and gives any maximum of the density on a bond between two like atoms of a non-metal or metalloid to those atoms.", "Electrons between the atoms, as in an electride, count as an atom's unless the density has a maximum there.", "The remaining notes are on the crystal's structure and ground state.", "r²SCAN can give a metal moments that are too large, or that the real one lacks, and can choose the wrong order."], "structure": {"cell": {"a": 7.693, "b": 5.115, "c": 8.643}, "sites": [["Ti", "4c", 0.1922, 0, 0], ["Ti", "4c", 0.3173, 0, 0.3319], ["V", "2a", 0, 0, 0.494], ["V", "4c", 0.257, 0, 0.6683], ["Mn", "2b", 0.5, 0, 0.8374], ["Mn", "4d", 0, 0.2454, 0.2512], ["Mn", "4e", 0.5, 0.2425, 0.0796]], "relaxed_in": "r²SCAN", "starting_structure": "a calculated one from the Materials Project"}, "values": {"mean_charges_e": {"Ti": 1.17, "V": -0.01, "Mn": -0.93}, "charges_of_unlike_sites_e": {"V1": -0.11, "V2": 0.04, "Mn1": -0.84, "Mn2": -1.08, "Mn3": -0.84}, "mean_basin_volumes_Å3": {"Ti": 11.5, "V": 14.0, "Mn": 16.4}}, "ground_state": {"method": "r²SCAN", "program": "our DFT code", "energy_above_hull_meV_per_atom": 24, "magnetic_order": "ferrimagnetic"}, "run_times": {"this_property": ["Our DFT code, r²SCAN single point with Bader charges (12 atoms, 600 k-points, spin-polarised): 77 s on 16 vCPUs (AMD EPYC)."]}}